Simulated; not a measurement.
{"step": "Si2H6* → 2 SiH3*", "covered_by": "C6H6*, 3 in the cell, or 1.8 a nm²", "abbreviations": {"C6H6": "benzene, C6H6"}, "face": "tetragonal MoSi₂(112)", "about": "Part of a network of reactions for the thermal atomic layer deposition of MoSi2 on itself. The slab was cut from the crystal at rev-vdW-DF2's lattice (a = 3.215, c = 7.867 Å), and is 8.3 Å thick, with its lowest 57% of atoms held and Si outermost. In rev-vdW-DF2 it had the lowest surface energy of 19 endings of 9 low-index faces that aren't polar, each in its smallest cell, at chemical potentials midway between those of the film's equilibria with its two neighbouring solids. In rev-vdW-DF2's tests of this slab with Cl, CO and an adatom, a finer k-mesh than the energies' moved an energy of adsorption by up to 0.02 eV (1.8%), a wider cell (where the site was the same) by 0.03 eV (2.3%), and more held layers by 0.09 eV (7.4%), where the percentages are of those energies' mean size. Its outer atoms shift off their symmetric places, in patterns that lie within 0.02 eV a cell of one another. The film is taken to be this form of the crystal, though it may grow in another, or be amorphous.", "method": "Plane-wave PAW DFT in our DFT code. rev-vdW-DF2 made the structures and vibrations, from starts that learned potentials proposed, and r²SCAN+rVV10, optB88-vdW and RPBE are single points on those structures. optB88-vdW is close kin to rev-vdW-DF2, so their agreement shows little. RPBE has no dispersion, so it binds large fragments too weakly, to the slab and to each other. A star marks what is adsorbed. Energies are electronic, with no zero-point energy unless they say so. PET-MAD ran with D3 dispersion. The slab is Mo32Si80, with its lowest 64 atoms held, in a cell of 1.65 nm² by 25 Å, with a dipole correction. Its k-mesh is 2×2 shifted for structures and 2×2 shifted for energies, which are extrapolated from a Gaussian smearing of 0.2 eV. Each energy had a search for lower electronic states. rev-vdW-DF2's also tested for a magnet, and the other methods have spin only where it found one. In a bond or a structure the slab's atoms are marked (s) and the layer's (l), and z is from the slab's highest atom under the layer alone. Atoms count as bonded within 1.22 times the sum of their covalent radii plus 0.1 Å, and hollows of different stacking aren't told apart. Wavenumbers are with the slab held still, so by the reduced mass the stretch of a bond to one of its atoms is too low, by up to about half where that atom is much the lighter. The layer is held still too, so the stretch of a heavy atom's bond to one of its light atoms can be several times too low. The layer's copies are spectators, and whatever the equation names is added to them. Every structure has that same count, which stay whole on the slab but are arranged anew, and its energy is taken against the layer alone, as its own search arranged it, which needn't be the lowest way. What is added can squeeze the spectators into the rest of a small cell, which can cost more than on a wide face at this coverage. Only a metal atom that is added, bare or in a complex, may bond to spectators, and not if one of its ligands is their like. Any other bond to one counts as another species, and so as another step. Whether such a layer would form, or last at a process's temperature, isn't tested here. Each reactant and product is at its lowest found, in a cell of its own with the whole layer. But Si2H6* was sought by landing the free molecule, so a lower form may lie behind a barrier. A path may pass through such a form, and the values still count from the given one.", "the_layer_alone_in_rev-vdW-DF2": {"copies_by_their_bonds": {"C to 1 Si (×2)": 3}}, "search": "The learned potential PET-MAD began 18 scans and 40 guesses with the bonds half made, tried tops in 80 further arrangements of the spectators, and refined the lowest. DFT tried 3 of its lowest paths, and a lower one may exist. Moves between sites, of the spectators too, are taken to be faster than the step.", "known_errors": ["Against 15 barriers of small molecules on Ru, Rh, Ir and NiAl, derived from measurements (three are those of functionals that match molecular beams, one of them RPBE), the mean absolute error was 0.41 eV (46% of the mean size) in rev-vdW-DF2, 0.50 (55%) in r²SCAN+rVV10, 0.35 (39%) in optB88-vdW and 0.16 (18%) in RPBE. On average rev-vdW-DF2 put the 7 from the gas 0.56 eV (77%) too low, the 5 splittings on the surface 0.29 eV (31%) too low and the 3 recombinations 0.28 eV (22%) too high. In rev-vdW-DF2, 29 differences between them of over 0.2 eV (0.87 on average) were 58% off, and 86% had the right sign. So rev-vdW-DF2 missed our pass mark (0.2 eV and 25%, with differences under 50% off and 85% right in sign). RPBE met it. Trends between faces are barely tested. No measured case had a halogen, a precursor or a large ligand, or was on Mo or a silicide.", "That check is of clean faces. Among spectators only two values were checked, water's binding among O on Ru and CO's barrier to burning among O on Rh (with 0.44 of a layer, against the measured 0.5), and the mean absolute error was 0.18 eV (20% of the mean size) in rev-vdW-DF2, 0.33 (37%) in r²SCAN+rVV10, 0.18 (21%) in optB88-vdW and 0.27 (30%) in RPBE. These are too few for a pass.", "A lower arrangement may exist. A fragment that is no step's reactant has seldom had such a start.", "Of 161 random states and tops on covered faces, a search twice as long from another seed found one lower by over 0.1 eV for 29 (18%), by 1.12 eV at most, and only a higher one for 25. It found one for 1 of the 2 that had none.", "In 14 random cases with no spin in the narrower cells, VASP's r²SCAN+rVV10 gave the saddles' heights over their two ends within 0.008 eV of this program's on average (1.0% of their mean size), and 0.04 eV at worst."], "outcome": "The top is a saddle that was converged on DFT's forces, with a negative curvature along its mode. DFT relaxations from its two sides gave the structures before and after it. Those could stop at 0.05 eV/Å, so either may be a shelf and no true minimum.", "top_above_the_reactants_eV": {"covered": {"rev-vdW-DF2": 0.98, "r²SCAN+rVV10": 1.08, "optB88-vdW": 1.06, "RPBE": 1.24, "range": "0.26 eV, 24% of their mean size (0.10 eV without RPBE)"}, "clean": {"rev-vdW-DF2": 0.57, "r²SCAN+rVV10": 0.52, "optB88-vdW": 0.67, "RPBE": 0.73}}, "top_above_the_free_molecule_eV": {"covered": {"rev-vdW-DF2": 0.47, "r²SCAN+rVV10": 0.59, "optB88-vdW": 0.43, "RPBE": 1.51, "range": "1.08 eV, 144% of their mean size (0.16 eV without RPBE)", "signs": "agree"}, "clean": {"rev-vdW-DF2": 0.18, "r²SCAN+rVV10": 0.14, "optB88-vdW": 0.2, "RPBE": 0.94}}, "top_above_the_products_eV": {"covered": {"rev-vdW-DF2": 1.77, "r²SCAN+rVV10": 1.92, "optB88-vdW": 1.84, "RPBE": 1.98, "range": "0.21 eV, 11% of their mean size (0.15 eV without RPBE)"}, "clean": {"rev-vdW-DF2": 1.86, "r²SCAN+rVV10": 1.97, "optB88-vdW": 1.94, "RPBE": 2.08}}, "reaction_energy_eV": {"covered": {"rev-vdW-DF2": -0.79, "r²SCAN+rVV10": -0.84, "optB88-vdW": -0.78, "RPBE": -0.75, "range": "0.09 eV, 11% of their mean size (0.06 eV without RPBE)", "signs": "agree"}, "clean": {"rev-vdW-DF2": -1.29, "r²SCAN+rVV10": -1.45, "optB88-vdW": -1.28, "RPBE": -1.35}}, "rise_of_the_top_from_the_clean_face_eV": {"rev-vdW-DF2": 0.29, "r²SCAN+rVV10": 0.45, "optB88-vdW": 0.23, "RPBE": 0.57, "range": "0.34 eV, 88% of their mean size (0.22 eV without RPBE)", "signs": "agree"}, "rates": {"about": "By transition-state theory, at kT/h over the highest in free energy of the top and the two sides, with no tunnelling, diffusion or count of equivalent paths. Where two fragments meet, a constant is per site, and is to be multiplied by both coverages. The adsorbate's atoms vibrate harmonically on a rigid slab, with imaginary modes and those under 50 cm⁻¹ raised to that, which understates the entropy of what is loosely bound. They leave out the layer's own vibrations and the entropy of its arrangements.", "°C": [200, 300, 400], "forward": {"rev-vdW-DF2_zero_point_change_to_the_top_eV": -0.03, "rev-vdW-DF2_prefactor_over_the_top_at_300_°C_per_s": "2.8e+11", "log10_rate_constant_per_s": {"rev-vdW-DF2": [1.4, 3.1, 4.3], "r²SCAN+rVV10": [0.3, 2.2, 3.6], "optB88-vdW": [0.5, 2.4, 3.8], "RPBE": [-1.4, 0.9, 2.4], "range": [2.8, 2.2, 1.9], "range_without_RPBE": [1.1, 0.9, 0.7]}}, "backward": {"rev-vdW-DF2_zero_point_change_to_the_top_eV": -0.04, "rev-vdW-DF2_prefactor_over_the_top_at_300_°C_per_s": "3.3e+12", "log10_rate_constant_per_s": {"rev-vdW-DF2": [-6.0, -2.7, -0.5], "r²SCAN+rVV10": [-7.6, -4.1, -1.6], "optB88-vdW": [-6.8, -3.4, -1.0], "RPBE": [-8.3, -4.6, -2.1], "range": [2.3, 1.9, 1.6], "range_without_RPBE": [1.6, 1.4, 1.1]}}, "from_the_gas": {"about": "Of an ideal gas that is trapped at every collision, and then either leaves or takes this step, on 15 sites a nm². It assumes a free way to where the path begins, which may be a ready hole in the layer, so the real chance may be orders of magnitude lower.", "collisions_per_site_and_s_at_10_Pa": [10000.0, 9300.0, 8600.0], "log10_chance_per_collision_if_the_way_in_is_free": {"rev-vdW-DF2": [-8.8, -7.9, -7.1], "r²SCAN+rVV10": [-10.2, -8.9, -8.0], "optB88-vdW": [-8.5, -7.5, -6.9], "RPBE": [-20.0, -17.0, -14.9], "range": [11.5, 9.5, 8.0], "range_without_RPBE": [1.7, 1.4, 1.1]}}}, "in_rev-vdW-DF2": {"apart": {"Si2H6*": "it lies clear of the slab", "SiH3*": "Si to 1 Si"}, "along_the_path": {"before": {"eV_against_the_top_on_the_structures_mesh": -0.95, "parting_Si1–Si5_Å": 2.35, "bonded": "it lies clear of the slab"}, "top": {"eV_against_the_top_on_the_structures_mesh": 0.0, "parting_Si1–Si5_Å": 2.57, "bonded": "Si to 1 Si (×2)"}, "after": {"eV_against_the_top_on_the_structures_mesh": -0.82, "parting_Si1–Si5_Å": 3.39, "bonded": "Si to 1 Si (×2)"}}, "at_the_top": {"bonds_to_the_slab_Å": {"Si1–Si(s)": [2.77], "Si5–Si(s)": [2.68]}, "own_bonds_Å": {"Si1–H2": 1.51, "Si1–H3": 1.52, "Si1–H4": 1.5, "Si1–Si5": 2.57, "Si5–H6": 1.5, "Si5–H7": 1.51, "Si5–H8": 1.52}, "bader_charge_e": -0.2, "bader_charges_e": {"Si1": 1.83, "H2": -0.64, "H3": -0.65, "H4": -0.65, "Si5": 1.81, "H6": -0.64, "H7": -0.65, "H8": -0.62}, "work_function_eV": {"the_layer_alone": 4.27, "with_it": 4.61}, "wavenumbers_cm-1": "242i 53 72 113 144 209 226 312 409 465 483 511 809 818 872 905 942 947 1958 1994 2034 2042 2078 2118", "to_the_nearest_spectators_Å": ["Si5–H(l) 2.96", "Si1–H(l) 3.21", "H3–H(l) 3.87"], "structure_Å": "Si1 0.00 0.00 2.15; H2 -0.45 0.88 3.29; H3 1.00 0.90 1.45; H4 0.78 -1.12 2.76; Si5 -2.39 -0.93 2.36; H6 -3.43 -0.05 3.01; H7 -3.00 -2.22 1.89; H8 -1.61 -1.41 3.58; Si(s) -0.40 -0.58 -0.53; Si(s) -2.84 0.05 -0.09; H(l) -5.35 -0.84 2.27; H(l) -1.95 2.54 2.36; H(l) 2.73 4.25 2.35"}}, "notes": ["Some of the clean face's values are from a cell of another width.", "In RPBE the reactant lies above the free molecule at this structure, so barriers and rates from that state mean little there."], "doubts": ["Some of these results are doubtful; see the notes after them."], "notes_on_the_results": {"doubts": ["In rev-vdW-DF2 1 of 4 starts of SiH3* didn't stay as they were. The lowest of those bonded to a spectator, or changed or pushed off one, 0.07 eV below the given state, which may be short-lived."]}, "run_times": ["a search for a fragment's layers with the learned potential PET-MAD (172 atoms): 1,796 s on 16 vCPUs (AMD EPYC).", "anneals by molecular dynamics, and relaxations with a learned potential, and not DFT (148 atoms): 67 s on one shared H100.", "relaxations with a learned potential, and not DFT (148 atoms): 3 s on one shared H100.", "rev-vdW-DF2 relaxation of a slab in our DFT code, 4 runs (148 atoms): 180 to 809 s each on 16 vCPUs (AMD EPYC).", "rev-vdW-DF2 single point on a slab in our DFT code, with a search for lower electronic states, 3 runs (148 to 156 atoms): 31 to 354 s each on 16 vCPUs (AMD EPYC, Intel Xeon).", "a search for a fragment's poses with the learned potential PET-MAD (120 atoms): 468 s on 16 vCPUs (Intel Xeon).", "a search for a step's saddles with the learned potential PET-MAD, 2 runs (120 to 156 atoms): 2,356 to 6,405 s each on 16 vCPUs (Intel Xeon).", "a search for a fragment's poses among spectators with the learned potential PET-MAD (156 atoms): 1,045 s on 16 vCPUs (AMD EPYC).", "rev-vdW-DF2 search for a saddle and its ends in our DFT code, with the learned potential PET-MAD choosing the steps (156 atoms): 2,207 s on 16 vCPUs (Intel Xeon).", "r²SCAN+rVV10 single point on a slab in our DFT code, with a search for lower electronic states, 2 runs (148 to 156 atoms): 110 to 119 s each on 16 vCPUs (AMD EPYC).", "optB88-vdW single point on a slab in our DFT code, with a search for lower electronic states, 2 runs (148 to 156 atoms): 46 to 64 s each on 16 vCPUs (AMD EPYC).", "RPBE single point on a slab in our DFT code, with a search for lower electronic states, 2 runs (148 to 156 atoms): 37 to 46 s each on 16 vCPUs (AMD EPYC, Intel Xeon).", "rev-vdW-DF2 force constants of an adsorbate by finite differences in our DFT code, 2 runs (156 atoms): 1,193 to 1,388 s each on 16 vCPUs (Intel Xeon)."]}